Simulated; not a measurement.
{"formula": "KSmP2S6", "space_group": "P2_1", "property": "electronic permittivity and Born charges", "method": {"name": "HSE06 perturbation theory, with the ions held, on the structure from r²SCAN", "program": "our DFT code", "known_error": "In our tests of HSE06 on 19 crystals without moments, the electronic permittivity was typically 2% from the measured one, and at worst 35% too low, but no tested crystal had 4f in the core."}, "notes": ["The indices and the reflectance, at normal incidence, hold well below the gap and above the vibrations, and the polarisability is by Clausius and Mossotti's relation. A single permittivity is a mean over directions, and the single index and the reflectance follow from the mean electronic permittivity. The principal indices are listed lowest first, and the birefringence is their spread.", "Tensors have x along a and y in the plane of a and b, and a Born tensor is that of the atom at its site's listed position, with a row for each direction of the field. An element's sites are numbered in the structure's order.", "The structure's stability wasn't tested in HSE06.", "The remaining notes are on the crystal's structure and ground state.", "Sm is calculated as trivalent, with its 4f electrons held in the core, so their moment and levels are left out. Its PAW file is pslibrary's, regenerated with an added f projector that was set by agreement with VASP.", "Sm's empty 4f level may really lie below the conduction band, and narrow the gap.", "The gap in r²SCAN is usually too narrow, unless a real 4f level lies inside it."], "caution": "Some of these results are doubtful; see the notes after them.", "structure": {"cell": {"a": 6.544, "b": 7.438, "c": 10.055, "beta": 92.9}, "sites": [["K", "2a", 0.1908, 0, 0.5008], ["Sm", "2a", 0.2866, 0.2254, 0.9972], ["P", "2a", 0.1729, 0.714, 0.8298], ["P", "2a", 0.3002, 0.4917, 0.7098], ["S", "2a", 0.0953, 0.2999, 0.2512], ["S", "2a", 0.0974, 0.2919, 0.7318], ["S", "2a", 0.1344, 0.5992, 0.0124], ["S", "2a", 0.3322, 0.5789, 0.5268], ["S", "2a", 0.3986, 0.9059, 0.8344], ["S", "2a", 0.4445, 0.923, 0.1728]], "relaxed_in": "r²SCAN", "starting_structure": "a calculated one from the Open Quantum Materials Database"}, "values": {"electronic_permittivity": 4.52, "refractive_index": 2.13, "principal_refractive_indices": [2.078, 2.141, 2.158], "birefringence": 0.08, "reflectance_below_the_gap": 0.13, "electronic_polarisability_Å3_per_formula_unit": 31.5, "electronic_permittivity_tensor": [[4.65, 0, 0.04], [0, 4.58, 0], [0.04, 0, 4.32]], "born_charges_e": [{"site": "K", "mean": 1.32, "tensor": [[1.2, 0.02, 0.09], [-0.05, 1.15, -0.05], [0.02, -0.21, 1.61]]}, {"site": "Sm", "mean": 3.44, "tensor": [[3.89, -0.24, 0.03], [-0.22, 3.76, -0.54], [-0.13, -0.57, 2.65]]}, {"site": "P1", "mean": 1.88, "tensor": [[2.71, 0.57, 0.21], [0.5, 1.92, -0.58], [0.28, 0.07, 1.02]]}, {"site": "P2", "mean": 2.18, "tensor": [[1.69, 0.08, 0.21], [0.38, 1.83, -0.25], [0.07, -0.69, 3.03]]}, {"site": "S1", "mean": -1.38, "tensor": [[-2.03, -0.26, 0.12], [-0.42, -1.0, -0.03], [0, 0.08, -1.1]]}, {"site": "S2", "mean": -1.38, "tensor": [[-1.09, -0.43, -0.18], [-0.47, -1.68, 0.27], [-0.2, 0.1, -1.37]]}, {"site": "S3", "mean": -1.51, "tensor": [[-1.88, 0.3, 0.25], [0.43, -1.57, 0.22], [0.21, 0.2, -1.08]]}, {"site": "S4", "mean": -1.43, "tensor": [[-0.9, 0.01, 0.27], [0.02, -0.95, 0.28], [0.33, 0.55, -2.44]]}, {"site": "S5", "mean": -1.62, "tensor": [[-1.85, -0.44, -0.43], [-0.48, -2.15, -0.42], [-0.28, -0.26, -0.87]]}, {"site": "S6", "mean": -1.5, "tensor": [[-1.73, 0.24, -0.56], [0.17, -1.31, -0.12], [-0.31, -0.01, -1.45]]}]}, "ground_state": {"method": "r²SCAN", "program": "our DFT code", "energy_above_hull_meV_per_atom": 0, "magnetic_order_without_4f_moments": "none"}, "notes_on_the_results": {"notes": ["The field's k-mesh was a little too coarse. So HSE06's response is corrected by two thirds of the change that r²SCAN shows from that mesh to a converged one, since HSE06's electronic permittivity changed by about that share in our tests. Uncorrected, the mean electronic permittivity is 4.47."]}, "run_times": {"this_property": ["Our DFT code, HSE06 single point (20 atoms, 12 k-points): 94 s on 16 vCPUs (AMD EPYC).", "Our DFT code, HSE06 DFPT permittivity and Born charges with their ground state (20 atoms, 12 k-points): 9.8 min on 32 vCPUs (Intel Xeon).", "Our DFT code, r²SCAN DFPT permittivity and Born charges with their ground state, 2 runs (20 atoms): 3.2 min (36 k-points, 144-point k-mesh for the field's response in a reduced basis) and 5.2 min (12 k-points) on 16 vCPUs.", "Together these used 7.9 vCPU-hours."]}}